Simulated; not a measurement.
{"formula": "BaCaNi", "space_group": "P2_1/m", "property": "one free layer's structure and bands, and the energy to peel it off the crystal", "method": {"name": "r²SCAN+rVV10", "program": "dft", "known_error": "Layers with moments or a Hubbard U are all but untested against measurement, and in our tests of r²SCAN+rVV10 on others its exfoliation energies lay within the wide scatter of measurements for three crystals and 35% under the one measurement for a fourth, and of gapless layers only graphene has been compared, whose work function it put 0.3 eV too low."}, "notes": ["Those differ slightly, which adds to the error of any difference between the runs, and can by itself fail a check.", "The layer's values leave out spin–orbit coupling.", "r²SCAN can give a metal moments that the real one lacks, so the layer's may be false, and so may the bands that it has with them.", "The layer was relaxed with about 14 Å of vacuum between its images, keeping its symmetry, and wasn't tested for distortions or unstable vibrations. Its cell is converged to about 0.3% by its stress, with any steps made between relaxations in fixed cells.", "The space group and the ground state are the bulk crystal's, as are the sizes of the errors in the later notes, though their warnings about the method hold for the layer too."], "caution": "Some of these results are doubtful; see the notes after them.", "values": {"exfoliation_energy_meV_per_Å2": 41.6, "exfoliation_energy_meV_per_atom": 175, "layer_band_gap_eV": 0.0, "layer_states_at_fermi_level_per_eV_per_atom": 0.67, "layer_work_function_eV": 2.46, "layer_magnetic_order": "ferromagnetic", "layer_net_moment_μB_per_formula_unit": 0.08, "layer_thickness_between_outermost_nuclei_Å": 5.23, "layer_strain_when_freed_percent": {"least": -5.5, "greatest": 3.4}, "layer_spacing_in_the_crystal_Å": 8.2, "shortest_contact_between_layers_Å": 4.46}, "structure": {"free_layer": {"layer_group_in_its_standard_setting": "p2_1/m11", "cell": {"a": 4.299, "b": 5.739, "gamma": 90.0}, "columns": ["element", "x", "y", "height_Å"], "atoms": [["Ba", 0.25, 0.8855, -2.615], ["Ba", 0.75, 0.1145, 2.615], ["Ca", 0.75, 0.3704, -1.095], ["Ca", 0.25, 0.6296, 1.095], ["Ni", 0.75, 0.9035, -0.225], ["Ni", 0.25, 0.0965, 0.225]], "relaxed_in": "r²SCAN+rVV10"}, "bulk_crystal": {"cell": {"a": 6.074, "b": 4.157, "c": 8.333, "beta": 100.35}, "sites": [["Ba", "2e", 0.2071, 0.25, 0.3182], ["Ca", "2e", 0.3216, 0.25, 0.8622], ["Ni", "2e", 0.8993, 0.25, 0.9744]], "relaxed_in": "r²SCAN+rVV10", "starting_structure": "a calculated one from the Alexandria database"}}, "ground_state": {"method": "r²SCAN+rVV10", "program": "dft", "energy_above_hull_meV_per_atom": 67, "magnetic_order": "none"}, "notes_on_the_results": {"notes": ["Unlike the crystal, the free layer has moments, from a start with parallel spins, which alone was tried.", "The shortest contact between the crystal's layers is Ba–Ca, which may be partly a chemical bond, unlike those in the van der Waals crystals of our tests."]}, "run_times": {"this_property": ["r²SCAN+rVV10 single point, 29 runs (6 atoms, 936 k-points): 12 to 46 s each on 16 vCPUs (AMD EPYC), summing to 14 min.", "r²SCAN+rVV10 single point (6 atoms, 117 k-points, cell with vacuum): 36 s on 4 vCPUs (AMD EPYC).", "r²SCAN+rVV10 single point, 3 runs (6 atoms, spin-polarised, cell with vacuum): from 79 s (117 k-points) to 3.5 min (130 k-points) on 16 vCPUs (AMD EPYC), summing to 6.6 min.", "r²SCAN+rVV10 relaxation in a fixed cell, 8 runs (6 atoms, 117 k-points, spin-polarised, cell with vacuum): from 1.9 min (3 steps) to 6.5 min (6 steps) on 16 vCPUs (AMD EPYC), summing to 28 min.", "r²SCAN+rVV10 single point with band energies (6 atoms, 130 k-points, bands at 140 k-points, spin-polarised, cell with vacuum): 1.8 min on 16 vCPUs (AMD EPYC).", "Together these used 13 vCPU-hours."]}}